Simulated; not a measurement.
{"formula": "AuRh2Se4", "space_group": "Fd-3m", "property": "Mössbauer parameters", "of": {"nucleus": "197Au"}, "method": {"name": "r²SCAN", "program": "dft", "known_error": "In our tests on ten salts, and no alloy, its splittings missed the measured ones by 0.4 mm/s on average, and by as much where they were small."}, "notes": ["The parameters are for atoms at rest. They are calculated with harder PAW data than usual. Velocities are for the γ ray of 77.3 keV.", "The values leave out spin–orbit coupling."], "values": {"sites": {"Au": {"isomer_shift_mm_per_s": null, "quadrupole_splitting_mm_per_s": 0}}}, "structure": {"origin_choice": 2, "cell": {"a": 10.532}, "sites": [["Au", "8a", 0.125, 0.125, 0.125], ["Rh", "16d", 0.5, 0.5, 0.5], ["Se", "32e", 0.2644, 0.2644, 0.2644]], "relaxed_in": "r²SCAN", "starting_structure": "a guess, made by putting other elements into another crystal's structure, and relaxing or resizing it with learned potentials"}, "ground_state": {"method": "r²SCAN", "program": "dft", "energy_above_hull_meV_per_atom": 33, "magnetic_order": "none"}, "notes_on_the_results": {"notes": ["At Au the isomer shift comes out as −0.28 mm/s.", "By Löwdin's projections, Au's d orbitals hold 9.65 electrons. These counts move charge from anions to cations, so they compare only between sites with like neighbours, and to about 0.03 electron.", "The isomer shift is against a source in Pt, from the density at the nucleus by a straight line that is fitted to the measured shifts of 12 sites. It misses those by nearly a fifth of their range, so the shift isn't given as a value."]}, "run_times": {"this_property": ["r²SCAN single point with electric field gradients, 2 runs (14 atoms, 800 eV cutoff): 25 s (7×7×7 k-mesh) and 39 s (9×9×9 k-mesh) on 4 vCPUs (AMD EPYC).", "r²SCAN single point (14 atoms, 7×7×7 k-mesh): 26 s on 4 vCPUs (Intel Xeon).", "Together these used 6.0 vCPU-minutes."]}}